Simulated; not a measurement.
{"material": "amorphous Si₁O₁.₇₁N₀.₁₉ on 4H-SiC", "family": "amorphous insulators on GaN and silicon carbide", "design": {"channel": "4H-SiC", "host": "Si", "guest": "Si", "share": 0.5, "nitrogen": 0.1}, "what": "one periodic stack of amorphous Si₁O₁.₇₁N₀.₁₉ and 4H-SiC(0001), with two interfaces", "formula": "C120H24N8O76Si158", "method": "Quenched from the melt with the learned potential PET-MAD, and partly relaxed in r²SCAN with the channel's inner planes held. The barriers use this stack's line-up, HSE06 edges for the channel, and dielectric-dependent PBE0 edges for the vibrating glass. The channel is two mirrored halves, whose backs are capped with hydrogen and face each other across a gap.", "check_against_measurements": {"summary": "Barriers for holes were compared with 18 photoemission values from three groups, mostly of simple oxides on GaN. A change of insulator within one group's values was 0.63 eV off, against 1.03 eV for predicting no change, but among the metal oxides alone it was hardly better than predicting no change. Barriers for electrons failed the same check (1.6 eV off, no better than no change), and oxynitrides, the interface's own dipole and the other properties are unchecked.", "properties": {"barrier for holes": {"bar": "missed, with an error in a change of 0.63 eV, where 0.5 was allowed and predicting no change gives 1.03", "least_change_taken_as_resolved": "0.65 eV"}}, "failed": {"barrier for electrons": "an error in a change of 1.63 eV, against a bar of 0.50 and 1.60 for predicting no change"}}, "known_limit": "Against 12 measured cases on GaN and SiC, ten of this method's conduction edges were within about 0.8 eV, as often high as low. MgO's was about 3 eV too low, and that of an oxide of Al and Ti 1.5 eV too high. So a change in the barrier for electrons between insulators was no better than predicting none.", "caveats": ["By our own rule, a cell is partly crystallised if its cations' strongest Bragg peak is over half a perfect crystal's. Glassy ones have 0.15 to 0.4 of it, and some lie between.", "The hybrid's gaps of these glasses can miss those of real films by about 2 eV either way. Silica's is 9.9 eV against a measured 8.9 (Afanas'ev and Stesmans, 2000), and MgO's barriers on GaN are 2.3 eV for holes and 0.1 for electrons, against a measured 1.2 and 2.8 (Supardan and colleagues, 2019)."], "against_photoemission": "This very pair wasn't compared. In the check's SiO₂ on 4H-SiC, the insulator's conduction edge over the channel's valence edge is 0.13 eV above one group's measured value, and the barrier for holes is 0.88 eV above one group's measured value. Nitrogen moves the valence edge, and this design may miss by another amount.", "quench_ps": 13.8, "partly_crystallised": false, "strongest_bragg_peak_of_the_cations": 0.209, "barriers_ev": {"electrons": 3.918, "holes": 1.491}, "r2scan_gap_at_one_k_point_ev": 0.44, "largest_force_left_ev_angstrom": 0.07, "structure_from_learned_potential": {"lattice_angstrom": [[9.228, 5.328, 0.0], [-9.228, 5.328, 0.0], [0.0, 0.0, 46.219]], "sites_fractional": [["Si", 0.0055, 0.5108, 0.5929], ["Si", 0.179, 0.8454, 0.5928], ["Si", 0.9994, 0.9991, 0.593], ["Si", 0.1696, 0.3306, 0.5927], ["Si", 0.3321, 0.664, 0.5932], ["Si", 0.3349, 0.1689, 0.5907], ["Si", 0.5023, 0.501, 0.5923], ["Si", 0.6607, 0.8285, 0.5943], ["Si", 0.506, 0.006, 0.5915], ["Si", 0.6697, 0.3319, 0.5923], ["Si", 0.8398, 0.6724, 0.5926], ["Si", 0.8312, 0.1665, 0.5925], ["C", 0.1705, 0.6722, 0.5801], ["C", 0.3394, 0.0049, 0.5774], ["C", 0.1654, 0.1649, 0.5785], ["C", 0.3343, 0.4992, 0.5789], ["C", 0.4986, 0.8327, 0.5798], ["C", 0.5041, 0.3362, 0.5795], ["C", 0.6707, 0.6685, 0.5797], ["C", 0.8309, 0.9981, 0.5806], ["C", 0.6706, 0.1691, 0.5773], ["C", 0.8366, 0.5031, 0.5803], ["C", 0.0065, 0.8367, 0.5795], ["C", 0.0025, 0.3386, 0.5817], ["Si", 0.1673, 0.6676, 0.5384], ["Si", 0.3341, 0.0005, 0.5375], ["Si", 0.1662, 0.166, 0.538], ["Si", 0.3336, 0.4998, 0.5383], ["Si", 0.4998, 0.833, 0.5386], ["Si", 0.5008, 0.3339, 0.5383], ["Si", 0.6674, 0.6674, 0.5386], ["Si", 0.8321, 0.999, 0.5389], ["Si", 0.6669, 0.1667, 0.5375], ["Si", 0.8341, 0.5004, 0.5384], ["Si", 0.0014, 0.8343, 0.5384], ["Si", 0.0003, 0.3348, 0.5389], ["C", 0.1667, 0.5, 0.5249], ["C", 0.3333, 0.8333, 0.5249], ["C", 0.1667, 1.0, 0.5249], ["C", 0.3333, 0.3333, 0.5249], ["C", 0.5, 0.6667, 0.5249], ["C", 0.5, 0.1667, 0.5249], ["C", 0.6667, 0.5, 0.5249], ["C", 0.8333, 0.8333, 0.5249], ["C", 0.6667, 1.0, 0.5249], ["C", 0.8333, 0.3333, 0.5249], ["C", 0.0, 0.6667, 0.5249], ["C", 0.0, 0.1667, 0.5249], ["Si", 0.1667, 0.5, 0.484], ["Si", 0.3333, 0.8333, 0.484], ["Si", 0.1667, 1.0, 0.484], ["Si", 0.3333, 0.3333, 0.484], ["Si", 0.5, 0.6667, 0.484], ["Si", 0.5, 0.1667, 0.484], ["Si", 0.6667, 0.5, 0.484], ["Si", 0.8333, 0.8333, 0.484], ["Si", 0.6667, 1.0, 0.484], ["Si", 0.8333, 0.3333, 0.484], ["Si", 0.0, 0.6667, 0.484], ["Si", 0.0, 0.1667, 0.484], ["C", 0.1667, 0.6667, 0.4703], ["C", 0.3333, 0.0, 0.4703], ["C", 0.1667, 0.1667, 0.4703], ["C", 0.3333, 0.5, 0.4703], ["C", 0.5, 0.8333, 0.4703], ["C", 0.5, 0.3333, 0.4703], ["C", 0.6667, 0.6667, 0.4703], ["C", 0.8333, 0.0, 0.4703], ["C", 0.6667, 0.1667, 0.4703], ["C", 0.8333, 0.5, 0.4703], ["C", 0.0, 0.8333, 0.4703], ["C", 0.0, 0.3333, 0.4703], ["Si", 0.1667, 0.6667, 0.4295], ["Si", 0.3333, 0.0, 0.4295], ["Si", 0.1667, 0.1667, 0.4295], ["Si", 0.3333, 0.5, 0.4295], ["Si", 0.5, 0.8333, 0.4295], ["Si", 0.5, 0.3333, 0.4295], ["Si", 0.6667, 0.6667, 0.4295], ["Si", 0.8333, 0.0, 0.4295], ["Si", 0.6667, 0.1667, 0.4295], ["Si", 0.8333, 0.5, 0.4295], ["Si", 0.0, 0.8333, 0.4295], ["Si", 0.0, 0.3333, 0.4295], ["C", 1.0, 0.5, 0.416], ["C", 0.1667, 0.8333, 0.416], ["C", 0.0, 0.0, 0.416], ["C", 0.1667, 0.3333, 0.416], ["C", 0.3333, 0.6667, 0.416], ["C", 0.3333, 0.1667, 0.416], ["C", 0.5, 0.5, 0.416], ["C", 0.6667, 0.8333, 0.416], ["C", 0.5, 1.0, 0.416], ["C", 0.6667, 0.3333, 0.416], ["C", 0.8333, 0.6667, 0.416], ["C", 0.8333, 0.1667, 0.416], ["Si", 1.0, 0.5, 0.375], ["Si", 0.1667, 0.8333, 0.375], ["Si", 0.0, 0.0, 0.375], ["Si", 0.1667, 0.3333, 0.375], ["Si", 0.3333, 0.6667, 0.375], ["Si", 0.3333, 0.1667, 0.375], ["Si", 0.5, 0.5, 0.375], ["Si", 0.6667, 0.8333, 0.375], ["Si", 0.5, 1.0, 0.375], ["Si", 0.6667, 0.3333, 0.375], ["Si", 0.8333, 0.6667, 0.375], ["Si", 0.8333, 0.1667, 0.375], ["C", 0.1667, 0.6667, 0.3614], ["C", 0.3333, 0.0, 0.3614], ["C", 0.1667, 0.1667, 0.3614], ["C", 0.3333, 0.5, 0.3614], ["C", 0.5, 0.8333, 0.3614], ["C", 0.5, 0.3333, 0.3614], ["C", 0.6667, 0.6667, 0.3614], ["C", 0.8333, 0.0, 0.3614], ["C", 0.6667, 0.1667, 0.3614], ["C", 0.8333, 0.5, 0.3614], ["C", 0.0, 0.8333, 0.3614], ["C", 0.0, 0.3333, 0.3614], ["H", 0.1667, 0.6667, 0.3382], ["H", 0.3333, 0.0, 0.3382], ["H", 0.1667, 0.1667, 0.3382], ["H", 0.3333, 0.5, 0.3382], ["H", 0.5, 0.8333, 0.3382], ["H", 0.5, 0.3333, 0.3382], ["H", 0.6667, 0.6667, 0.3382], ["H", 0.8333, 0.0, 0.3382], ["H", 0.6667, 0.1667, 0.3382], ["H", 0.8333, 0.5, 0.3382], ["H", 0.0, 0.8333, 0.3382], ["H", 0.0, 0.3333, 0.3382], ["Si", 0.0008, 0.5087, 0.0024], ["Si", 0.1618, 0.8407, 0.9996], ["Si", 0.9988, 0.0035, 0.0019], ["Si", 0.1619, 0.3329, 0.002], ["Si", 0.3252, 0.6692, 0.9995], ["Si", 0.3368, 0.1803, 0.9966], ["Si", 0.4931, 0.5031, 0.9984], ["Si", 0.6568, 0.8349, 0.9985], ["Si", 0.4961, 0.0, 0.0008], ["Si", 0.6689, 0.3356, 0.9994], ["Si", 0.8332, 0.6744, 0.9993], ["Si", 0.8349, 0.176, 0.0009], ["C", 0.1659, 0.6757, 0.0142], ["C", 0.3314, 0.0084, 0.0115], ["C", 0.1683, 0.1697, 0.0138], ["C", 0.3285, 0.5031, 0.0132], ["C", 0.4937, 0.8324, 0.0143], ["C", 0.5021, 0.3399, 0.0121], ["C", 0.6628, 0.6699, 0.0115], ["C", 0.8286, 0.0028, 0.0124], ["C", 0.6647, 0.1681, 0.0135], ["C", 0.8312, 0.5051, 0.013], ["C", 0.9972, 0.8364, 0.015], ["C", 0.9996, 0.3397, 0.0152], ["Si", 0.1672, 0.6689, 0.0549], ["Si", 0.3327, 0.002, 0.0537], ["Si", 0.1679, 0.167, 0.0546], ["Si", 0.3328, 0.501, 0.0544], ["Si", 0.4988, 0.8326, 0.0547], ["Si", 0.5002, 0.3343, 0.0538], ["Si", 0.6658, 0.6671, 0.0537], ["Si", 0.8318, 1.0, 0.0542], ["Si", 0.6663, 0.1668, 0.0545], ["Si", 0.8325, 0.501, 0.0544], ["Si", 0.9996, 0.8334, 0.0551], ["Si", 0.0, 0.3343, 0.0554], ["C", 0.1667, 0.5, 0.068], ["C", 0.3333, 0.8333, 0.068], ["C", 0.1667, 1.0, 0.068], ["C", 0.3333, 0.3333, 0.068], ["C", 0.5, 0.6667, 0.068], ["C", 0.5, 0.1667, 0.068], ["C", 0.6667, 0.5, 0.068], ["C", 0.8333, 0.8333, 0.068], ["C", 0.6667, 1.0, 0.068], ["C", 0.8333, 0.3333, 0.068], ["C", 0.0, 0.6667, 0.068], ["C", 0.0, 0.1667, 0.068], ["Si", 0.1667, 0.5, 0.109], ["Si", 0.3333, 0.8333, 0.109], ["Si", 0.1667, 1.0, 0.109], ["Si", 0.3333, 0.3333, 0.109], ["Si", 0.5, 0.6667, 0.109], ["Si", 0.5, 0.1667, 0.109], ["Si", 0.6667, 0.5, 0.109], ["Si", 0.8333, 0.8333, 0.109], ["Si", 0.6667, 1.0, 0.109], ["Si", 0.8333, 0.3333, 0.109], ["Si", 0.0, 0.6667, 0.109], ["Si", 0.0, 0.1667, 0.109], ["C", 0.1667, 0.6667, 0.1226], ["C", 0.3333, 0.0, 0.1226], ["C", 0.1667, 0.1667, 0.1226], ["C", 0.3333, 0.5, 0.1226], ["C", 0.5, 0.8333, 0.1226], ["C", 0.5, 0.3333, 0.1226], ["C", 0.6667, 0.6667, 0.1226], ["C", 0.8333, 0.0, 0.1226], ["C", 0.6667, 0.1667, 0.1226], ["C", 0.8333, 0.5, 0.1226], ["C", 0.0, 0.8333, 0.1226], ["C", 0.0, 0.3333, 0.1226], ["Si", 0.1667, 0.6667, 0.1634], ["Si", 0.3333, 0.0, 0.1634], ["Si", 0.1667, 0.1667, 0.1634], ["Si", 0.3333, 0.5, 0.1634], ["Si", 0.5, 0.8333, 0.1634], ["Si", 0.5, 0.3333, 0.1634], ["Si", 0.6667, 0.6667, 0.1634], ["Si", 0.8333, 0.0, 0.1634], ["Si", 0.6667, 0.1667, 0.1634], ["Si", 0.8333, 0.5, 0.1634], ["Si", 0.0, 0.8333, 0.1634], ["Si", 0.0, 0.3333, 0.1634], ["C", 1.0, 0.5, 0.1769], ["C", 0.1667, 0.8333, 0.1769], ["C", 0.0, 0.0, 0.1769], ["C", 0.1667, 0.3333, 0.1769], ["C", 0.3333, 0.6667, 0.1769], ["C", 0.3333, 0.1667, 0.1769], ["C", 0.5, 0.5, 0.1769], ["C", 0.6667, 0.8333, 0.1769], ["C", 0.5, 1.0, 0.1769], ["C", 0.6667, 0.3333, 0.1769], ["C", 0.8333, 0.6667, 0.1769], ["C", 0.8333, 0.1667, 0.1769], ["Si", 1.0, 0.5, 0.2179], ["Si", 0.1667, 0.8333, 0.2179], ["Si", 0.0, 0.0, 0.2179], ["Si", 0.1667, 0.3333, 0.2179], ["Si", 0.3333, 0.6667, 0.2179], ["Si", 0.3333, 0.1667, 0.2179], ["Si", 0.5, 0.5, 0.2179], ["Si", 0.6667, 0.8333, 0.2179], ["Si", 0.5, 1.0, 0.2179], ["Si", 0.6667, 0.3333, 0.2179], ["Si", 0.8333, 0.6667, 0.2179], ["Si", 0.8333, 0.1667, 0.2179], ["C", 0.1667, 0.6667, 0.2316], ["C", 0.3333, 0.0, 0.2316], ["C", 0.1667, 0.1667, 0.2316], ["C", 0.3333, 0.5, 0.2316], ["C", 0.5, 0.8333, 0.2316], ["C", 0.5, 0.3333, 0.2316], ["C", 0.6667, 0.6667, 0.2316], ["C", 0.8333, 0.0, 0.2316], ["C", 0.6667, 0.1667, 0.2316], ["C", 0.8333, 0.5, 0.2316], ["C", 0.0, 0.8333, 0.2316], ["C", 0.0, 0.3333, 0.2316], ["H", 0.1667, 0.6667, 0.2547], ["H", 0.3333, 0.0, 0.2547], ["H", 0.1667, 0.1667, 0.2547], ["H", 0.3333, 0.5, 0.2547], ["H", 0.5, 0.8333, 0.2547], ["H", 0.5, 0.3333, 0.2547], ["H", 0.6667, 0.6667, 0.2547], ["H", 0.8333, 0.0, 0.2547], ["H", 0.6667, 0.1667, 0.2547], ["H", 0.8333, 0.5, 0.2547], ["H", 0.0, 0.8333, 0.2547], ["H", 0.0, 0.3333, 0.2547], ["O", 0.2174, 0.8756, 0.6281], ["O", 0.254, 0.9057, 0.714], ["O", 0.1447, 0.3093, 0.9669], ["O", 0.4794, 0.8949, 0.6872], ["O", 0.8617, 0.2086, 0.966], ["O", 0.9842, 0.9758, 0.8155], ["Si", 0.1046, 0.8744, 0.6989], ["O", 0.9391, 0.0451, 0.8748], ["N", 0.5806, 0.4134, 0.9225], ["O", 0.0867, 0.4209, 0.9276], ["Si", 0.9631, 0.3724, 0.8101], ["O", 0.4863, 0.3, 0.873], ["Si", 0.8766, 0.563, 0.8422], ["O", 0.2661, 0.2909, 0.8493], ["O", 0.8314, 0.1968, 0.7272], ["Si", 0.7077, 0.2179, 0.7123], ["Si", 0.4855, 0.6436, 0.6434], ["O", 0.6224, 0.7925, 0.6294], ["Si", 0.1472, 0.5895, 0.944], ["Si", 0.3586, 0.9441, 0.8403], ["Si", 0.0601, 0.4843, 0.8923], ["O", 0.269, 0.3278, 0.679], ["O", 0.2149, 0.5356, 0.8748], ["O", 0.7382, 0.3796, 0.7194], ["O", 0.0178, 0.5705, 0.8631], ["O", 0.0356, 0.5755, 0.6337], ["O", 0.1676, 0.3059, 0.627], ["O", 0.9896, 0.1453, 0.6702], ["O", 0.73, 0.8636, 0.7274], ["Si", 0.5931, 0.8171, 0.7496], ["O", 0.205, 0.0979, 0.8893], ["O", 0.137, 0.8429, 0.9638], ["O", 0.5348, 0.4022, 0.689], ["O", 0.9878, 0.8823, 0.9178], ["O", 0.0166, 0.5267, 0.9673], ["O", 0.4538, 0.5094, 0.8172], ["Si", 0.8981, 0.0627, 0.8074], ["Si", 0.4569, 0.6236, 0.7931], ["Si", 0.5455, 0.021, 0.8978], ["O", 0.8383, 0.8578, 0.6773], ["O", 0.3541, 0.2168, 0.961], ["O", 0.9856, 0.8577, 0.7226], ["Si", 0.4793, 0.8356, 0.9497], ["N", 0.5934, 0.9522, 0.7666], ["Si", 0.9783, 0.9929, 0.6626], ["O", 0.3777, 0.4242, 0.7305], ["O", 0.4418, 0.727, 0.73], ["O", 0.3187, 0.3471, 0.9111], ["Si", 0.8202, 0.8033, 0.7114], ["Si", 0.2634, 0.3807, 0.7583], ["O", 0.7972, 0.4986, 0.6698], ["Si", 0.0484, 0.8809, 0.8305], ["O", 0.1078, 0.3123, 0.7412], ["Si", 0.418, 0.9958, 0.7007], ["O", 0.1052, 0.6345, 0.9137], ["N", 0.7415, 0.5456, 0.8616], ["Si", 0.6487, 0.4264, 0.8863], ["O", 0.1277, 0.5041, 0.8186], ["Si", 0.9272, 0.6262, 0.653], ["O", 0.9689, 0.7088, 0.821], ["N", 0.2563, 0.2716, 0.7858], ["Si", 0.6763, 0.1757, 0.6428], ["Si", 0.8826, 0.1459, 0.8895], ["O", 0.036, 0.7326, 0.6771], ["Si", 0.3229, 0.2631, 0.8809], ["Si", 0.4225, 0.3661, 0.9393], ["Si", 0.5732, 0.9286, 0.8019], ["O", 0.5395, 0.1123, 0.7216], ["Si", 0.1761, 0.6036, 0.8471], ["N", 0.3149, 0.6816, 0.9606], ["O", 0.9456, 0.1439, 0.9219], ["O", 0.9852, 0.9833, 0.6278], ["O", 0.8077, 0.1608, 0.6276], ["O", 0.8553, 0.705, 0.964], ["O", 0.4974, 0.5118, 0.6277], ["O", 0.763, 0.3726, 0.9028], ["O", 0.275, 0.7701, 0.8427], ["O", 0.4911, 0.0066, 0.8177], ["O", 0.6869, 0.3248, 0.9647], ["Si", 0.0349, 0.9762, 0.888], ["O", 0.0844, 0.4184, 0.665], ["O", 0.2414, 0.6667, 0.6846], ["O", 0.7064, 0.1953, 0.6768], ["O", 0.4621, 0.4941, 0.9634], ["O", 0.4882, 0.976, 0.966], ["O", 0.6836, 0.32, 0.6273], ["O", 0.9576, 0.2248, 0.822], ["O", 0.8524, 0.4226, 0.8224], ["O", 0.7086, 0.0692, 0.8867], ["O", 0.861, 0.6802, 0.6279], ["O", 0.3111, 0.538, 0.7733], ["Si", 0.3195, 0.346, 0.8168], ["O", 0.9359, 0.3511, 0.7755], ["Si", 0.1285, 0.2959, 0.6613], ["O", 0.3338, 0.1574, 0.6258], ["Si", 0.4117, 0.4435, 0.6964], ["N", 0.5134, 0.0352, 0.6285], ["O", 0.1219, 0.999, 0.6762], ["O", 0.2286, 0.9724, 0.8289], ["O", 0.6183, 0.8255, 0.9633], ["O", 0.9572, 0.3153, 0.8809], ["Si", 0.702, 0.478, 0.6987], ["Si", 0.1812, 0.5832, 0.6543], ["Si", 0.6515, 0.306, 0.9304], ["O", 0.392, 0.0745, 0.6733], ["O", 0.0011, 0.9937, 0.9667], ["O", 0.4672, 0.7564, 0.8113], ["O", 0.5915, 0.689, 0.7703], ["N", 0.4652, 0.6172, 0.6799], ["N", 0.3253, 0.6405, 0.6307], ["Si", 0.0063, 0.264, 0.9462], ["O", 0.5524, 0.1368, 0.9212], ["O", 0.7301, 0.9753, 0.8175], ["Si", 0.4084, 0.7261, 0.6967], ["O", 0.4338, 0.0013, 0.8721], ["Si", 0.9438, 0.234, 0.7541], ["Si", 0.9956, 0.853, 0.9512], ["Si", 0.3574, 0.031, 0.6401], ["O", 0.4868, 0.8666, 0.9155], ["O", 0.741, 0.6297, 0.713], ["O", 0.0134, 0.8584, 0.8646], ["O", 0.9141, 0.0923, 0.7725]]}, "structure_after_r2scan": {"lattice_angstrom": [[9.228, 5.328, 0.0], [-9.228, 5.328, 0.0], [0.0, 0.0, 46.219]], "sites_fractional": [["Si", 0.0044, 0.5074, 0.5934], ["Si", 0.1779, 0.8417, 0.5929], ["Si", 0.9985, 0.9953, 0.5932], ["Si", 0.1678, 0.3267, 0.5927], ["Si", 0.3308, 0.6604, 0.5934], ["Si", 0.3337, 0.1655, 0.5914], ["Si", 0.5011, 0.4976, 0.5924], ["Si", 0.6595, 0.8251, 0.5945], ["Si", 0.5052, 0.0033, 0.5917], ["Si", 0.6695, 0.329, 0.5926], ["Si", 0.8385, 0.6682, 0.5929], ["Si", 0.8308, 0.1635, 0.5926], ["C", 0.1692, 0.6689, 0.5801], ["C", 0.3384, 0.0023, 0.5775], ["C", 0.1648, 0.1617, 0.5787], ["C", 0.3331, 0.4961, 0.5789], ["C", 0.4977, 0.8302, 0.58], ["C", 0.5031, 0.3328, 0.5798], ["C", 0.6701, 0.6656, 0.5798], ["C", 0.8305, 0.9953, 0.5807], ["C", 0.6701, 0.1665, 0.5773], ["C", 0.8357, 0.5, 0.5802], ["C", 0.0051, 0.8332, 0.5796], ["C", 0.0017, 0.3357, 0.5816], ["Si", 0.1673, 0.6672, 0.5386], ["Si", 0.334, 0.0002, 0.5377], ["Si", 0.1661, 0.1653, 0.5382], ["Si", 0.3332, 0.4992, 0.5384], ["Si", 0.4995, 0.8326, 0.5388], ["Si", 0.5006, 0.3332, 0.5386], ["Si", 0.6676, 0.6669, 0.5387], ["Si", 0.8319, 0.9984, 0.5391], ["Si", 0.6669, 0.1663, 0.5377], ["Si", 0.834, 0.4998, 0.5386], ["Si", 0.0013, 0.8337, 0.5386], ["Si", 0.0001, 0.3344, 0.539], ["C", 0.1667, 0.5, 0.5249], ["C", 0.3333, 0.8333, 0.5249], ["C", 0.1667, 1.0, 0.5249], ["C", 0.3333, 0.3333, 0.5249], ["C", 0.5, 0.6667, 0.5249], ["C", 0.5, 0.1667, 0.5249], ["C", 0.6667, 0.5, 0.5249], ["C", 0.8333, 0.8333, 0.5249], ["C", 0.6667, 1.0, 0.5249], ["C", 0.8333, 0.3333, 0.5249], ["C", 0.0, 0.6667, 0.5249], ["C", 0.0, 0.1667, 0.5249], ["Si", 0.1667, 0.5, 0.484], ["Si", 0.3333, 0.8333, 0.484], ["Si", 0.1667, 1.0, 0.484], ["Si", 0.3333, 0.3333, 0.484], ["Si", 0.5, 0.6667, 0.484], ["Si", 0.5, 0.1667, 0.484], ["Si", 0.6667, 0.5, 0.484], ["Si", 0.8333, 0.8333, 0.484], ["Si", 0.6667, 1.0, 0.484], ["Si", 0.8333, 0.3333, 0.484], ["Si", 0.0, 0.6667, 0.484], ["Si", 0.0, 0.1667, 0.484], ["C", 0.1667, 0.6667, 0.4703], ["C", 0.3333, 0.0, 0.4703], ["C", 0.1667, 0.1667, 0.4703], ["C", 0.3333, 0.5, 0.4703], ["C", 0.5, 0.8333, 0.4703], ["C", 0.5, 0.3333, 0.4703], ["C", 0.6667, 0.6667, 0.4703], ["C", 0.8333, 0.0, 0.4703], ["C", 0.6667, 0.1667, 0.4703], ["C", 0.8333, 0.5, 0.4703], ["C", 0.0, 0.8333, 0.4703], ["C", 0.0, 0.3333, 0.4703], ["Si", 0.1667, 0.6667, 0.4295], ["Si", 0.3333, 0.0, 0.4295], ["Si", 0.1667, 0.1667, 0.4295], ["Si", 0.3333, 0.5, 0.4295], ["Si", 0.5, 0.8333, 0.4295], ["Si", 0.5, 0.3333, 0.4295], ["Si", 0.6667, 0.6667, 0.4295], ["Si", 0.8333, 0.0, 0.4295], ["Si", 0.6667, 0.1667, 0.4295], ["Si", 0.8333, 0.5, 0.4295], ["Si", 0.0, 0.8333, 0.4295], ["Si", 0.0, 0.3333, 0.4295], ["C", 1.0, 0.5, 0.416], ["C", 0.1667, 0.8333, 0.416], ["C", 0.0, 0.0, 0.416], ["C", 0.1667, 0.3333, 0.416], ["C", 0.3333, 0.6667, 0.416], ["C", 0.3333, 0.1667, 0.416], ["C", 0.5, 0.5, 0.416], ["C", 0.6667, 0.8333, 0.416], ["C", 0.5, 1.0, 0.416], ["C", 0.6667, 0.3333, 0.416], ["C", 0.8333, 0.6667, 0.416], ["C", 0.8333, 0.1667, 0.416], ["Si", 1.0, 0.5, 0.375], ["Si", 0.1667, 0.8333, 0.375], ["Si", 0.0, 0.0, 0.375], ["Si", 0.1667, 0.3333, 0.375], ["Si", 0.3333, 0.6667, 0.375], ["Si", 0.3333, 0.1667, 0.375], ["Si", 0.5, 0.5, 0.375], ["Si", 0.6667, 0.8333, 0.375], ["Si", 0.5, 1.0, 0.375], ["Si", 0.6667, 0.3333, 0.375], ["Si", 0.8333, 0.6667, 0.375], ["Si", 0.8333, 0.1667, 0.375], ["C", 0.1667, 0.6667, 0.3614], ["C", 0.3333, 0.0, 0.3614], ["C", 0.1667, 0.1667, 0.3614], ["C", 0.3333, 0.5, 0.3614], ["C", 0.5, 0.8333, 0.3614], ["C", 0.5, 0.3333, 0.3614], ["C", 0.6667, 0.6667, 0.3614], ["C", 0.8333, 0.0, 0.3614], ["C", 0.6667, 0.1667, 0.3614], ["C", 0.8333, 0.5, 0.3614], ["C", 0.0, 0.8333, 0.3614], ["C", 0.0, 0.3333, 0.3614], ["H", 0.1667, 0.6667, 0.3382], ["H", 0.3333, 0.0, 0.3382], ["H", 0.1667, 0.1667, 0.3382], ["H", 0.3333, 0.5, 0.3382], ["H", 0.5, 0.8333, 0.3382], ["H", 0.5, 0.3333, 0.3382], ["H", 0.6667, 0.6667, 0.3382], ["H", 0.8333, 0.0, 0.3382], ["H", 0.6667, 0.1667, 0.3382], ["H", 0.8333, 0.5, 0.3382], ["H", 0.0, 0.8333, 0.3382], ["H", 0.0, 0.3333, 0.3382], ["Si", 0.0008, 0.5048, 0.0021], ["Si", 0.1619, 0.8369, 0.9998], ["Si", 0.9987, 0.9998, 0.0018], ["Si", 0.1614, 0.3283, 0.0021], ["Si", 0.3251, 0.6651, 0.9997], ["Si", 0.3371, 0.1759, 0.9969], ["Si", 0.4931, 0.4985, 0.9981], ["Si", 0.6571, 0.8315, 0.9989], ["Si", 0.4957, 0.996, 0.0008], ["Si", 0.6686, 0.3316, 0.9997], ["Si", 0.8331, 0.671, 0.9994], ["Si", 0.8348, 0.1723, 0.0008], ["C", 0.1655, 0.6721, 0.0143], ["C", 0.3316, 0.0049, 0.0117], ["C", 0.1681, 0.1661, 0.014], ["C", 0.3287, 0.4993, 0.013], ["C", 0.4937, 0.8295, 0.0146], ["C", 0.5023, 0.3366, 0.0124], ["C", 0.6624, 0.6662, 0.0116], ["C", 0.8291, 1.0, 0.0125], ["C", 0.6644, 0.1643, 0.0136], ["C", 0.8315, 0.5019, 0.0129], ["C", 0.9971, 0.8335, 0.0152], ["C", 0.9995, 0.3366, 0.0151], ["Si", 0.1671, 0.6682, 0.0547], ["Si", 0.3326, 0.0014, 0.0536], ["Si", 0.1678, 0.1662, 0.0545], ["Si", 0.3327, 0.5002, 0.0542], ["Si", 0.4986, 0.832, 0.0547], ["Si", 0.5003, 0.3338, 0.0537], ["Si", 0.6657, 0.6663, 0.0536], ["Si", 0.8318, 0.9994, 0.054], ["Si", 0.6662, 0.1659, 0.0544], ["Si", 0.8327, 0.5006, 0.0542], ["Si", 0.9996, 0.833, 0.055], ["Si", 1.0, 0.3339, 0.0552], ["C", 0.1667, 0.5, 0.068], ["C", 0.3333, 0.8333, 0.068], ["C", 0.1667, 1.0, 0.068], ["C", 0.3333, 0.3333, 0.068], ["C", 0.5, 0.6667, 0.068], ["C", 0.5, 0.1667, 0.068], ["C", 0.6667, 0.5, 0.068], ["C", 0.8333, 0.8333, 0.068], ["C", 0.6667, 1.0, 0.068], ["C", 0.8333, 0.3333, 0.068], ["C", 0.0, 0.6667, 0.068], ["C", 0.0, 0.1667, 0.068], ["Si", 0.1667, 0.5, 0.109], ["Si", 0.3333, 0.8333, 0.109], ["Si", 0.1667, 1.0, 0.109], ["Si", 0.3333, 0.3333, 0.109], ["Si", 0.5, 0.6667, 0.109], ["Si", 0.5, 0.1667, 0.109], ["Si", 0.6667, 0.5, 0.109], ["Si", 0.8333, 0.8333, 0.109], ["Si", 0.6667, 1.0, 0.109], ["Si", 0.8333, 0.3333, 0.109], ["Si", 0.0, 0.6667, 0.109], ["Si", 0.0, 0.1667, 0.109], ["C", 0.1667, 0.6667, 0.1226], ["C", 0.3333, 0.0, 0.1226], ["C", 0.1667, 0.1667, 0.1226], ["C", 0.3333, 0.5, 0.1226], ["C", 0.5, 0.8333, 0.1226], ["C", 0.5, 0.3333, 0.1226], ["C", 0.6667, 0.6667, 0.1226], ["C", 0.8333, 0.0, 0.1226], ["C", 0.6667, 0.1667, 0.1226], ["C", 0.8333, 0.5, 0.1226], ["C", 0.0, 0.8333, 0.1226], ["C", 0.0, 0.3333, 0.1226], ["Si", 0.1667, 0.6667, 0.1634], ["Si", 0.3333, 0.0, 0.1634], ["Si", 0.1667, 0.1667, 0.1634], ["Si", 0.3333, 0.5, 0.1634], ["Si", 0.5, 0.8333, 0.1634], ["Si", 0.5, 0.3333, 0.1634], ["Si", 0.6667, 0.6667, 0.1634], ["Si", 0.8333, 0.0, 0.1634], ["Si", 0.6667, 0.1667, 0.1634], ["Si", 0.8333, 0.5, 0.1634], ["Si", 0.0, 0.8333, 0.1634], ["Si", 0.0, 0.3333, 0.1634], ["C", 1.0, 0.5, 0.1769], ["C", 0.1667, 0.8333, 0.1769], ["C", 0.0, 0.0, 0.1769], ["C", 0.1667, 0.3333, 0.1769], ["C", 0.3333, 0.6667, 0.1769], ["C", 0.3333, 0.1667, 0.1769], ["C", 0.5, 0.5, 0.1769], ["C", 0.6667, 0.8333, 0.1769], ["C", 0.5, 1.0, 0.1769], ["C", 0.6667, 0.3333, 0.1769], ["C", 0.8333, 0.6667, 0.1769], ["C", 0.8333, 0.1667, 0.1769], ["Si", 1.0, 0.5, 0.2179], ["Si", 0.1667, 0.8333, 0.2179], ["Si", 0.0, 0.0, 0.2179], ["Si", 0.1667, 0.3333, 0.2179], ["Si", 0.3333, 0.6667, 0.2179], ["Si", 0.3333, 0.1667, 0.2179], ["Si", 0.5, 0.5, 0.2179], ["Si", 0.6667, 0.8333, 0.2179], ["Si", 0.5, 1.0, 0.2179], ["Si", 0.6667, 0.3333, 0.2179], ["Si", 0.8333, 0.6667, 0.2179], ["Si", 0.8333, 0.1667, 0.2179], ["C", 0.1667, 0.6667, 0.2316], ["C", 0.3333, 0.0, 0.2316], ["C", 0.1667, 0.1667, 0.2316], ["C", 0.3333, 0.5, 0.2316], ["C", 0.5, 0.8333, 0.2316], ["C", 0.5, 0.3333, 0.2316], ["C", 0.6667, 0.6667, 0.2316], ["C", 0.8333, 0.0, 0.2316], ["C", 0.6667, 0.1667, 0.2316], ["C", 0.8333, 0.5, 0.2316], ["C", 0.0, 0.8333, 0.2316], ["C", 0.0, 0.3333, 0.2316], ["H", 0.1667, 0.6667, 0.2547], ["H", 0.3333, 0.0, 0.2547], ["H", 0.1667, 0.1667, 0.2547], ["H", 0.3333, 0.5, 0.2547], ["H", 0.5, 0.8333, 0.2547], ["H", 0.5, 0.3333, 0.2547], ["H", 0.6667, 0.6667, 0.2547], ["H", 0.8333, 0.0, 0.2547], ["H", 0.6667, 0.1667, 0.2547], ["H", 0.8333, 0.5, 0.2547], ["H", 0.0, 0.8333, 0.2547], ["H", 0.0, 0.3333, 0.2547], ["O", 0.2175, 0.8696, 0.6281], ["O", 0.251, 0.8908, 0.7141], ["O", 0.1424, 0.2995, 0.9671], ["O", 0.4738, 0.8786, 0.6867], ["O", 0.8617, 0.2017, 0.9658], ["O", 0.993, 0.958, 0.8148], ["Si", 0.1027, 0.8616, 0.6989], ["O", 0.9472, 0.0338, 0.8749], ["N", 0.5848, 0.4016, 0.9226], ["O", 0.0877, 0.4096, 0.9277], ["Si", 0.9692, 0.3521, 0.8105], ["O", 0.4939, 0.2852, 0.8734], ["Si", 0.8832, 0.5448, 0.8421], ["O", 0.2749, 0.2727, 0.8483], ["O", 0.8317, 0.1839, 0.7274], ["Si", 0.7058, 0.2025, 0.7129], ["Si", 0.4841, 0.6374, 0.6436], ["O", 0.6193, 0.7874, 0.6294], ["Si", 0.1493, 0.58, 0.9437], ["Si", 0.3654, 0.9242, 0.8408], ["Si", 0.0637, 0.4702, 0.8923], ["O", 0.2666, 0.3197, 0.6782], ["O", 0.22, 0.5177, 0.8755], ["O", 0.7308, 0.3628, 0.7196], ["O", 0.0255, 0.555, 0.8629], ["O", 0.0321, 0.5647, 0.633], ["O", 0.1631, 0.298, 0.6269], ["O", 0.9878, 0.134, 0.6704], ["O", 0.725, 0.8489, 0.7261], ["Si", 0.5921, 0.8021, 0.7496], ["O", 0.2127, 0.0834, 0.8891], ["O", 0.1373, 0.8377, 0.9642], ["O", 0.5336, 0.3887, 0.6873], ["O", 0.9926, 0.8728, 0.9176], ["O", 0.0192, 0.5202, 0.9671], ["O", 0.4623, 0.4846, 0.8156], ["Si", 0.9036, 0.042, 0.807], ["Si", 0.4631, 0.602, 0.7923], ["Si", 0.5511, 0.0095, 0.8978], ["O", 0.8376, 0.8437, 0.6767], ["O", 0.3562, 0.2095, 0.9614], ["O", 0.9808, 0.8408, 0.7222], ["Si", 0.4796, 0.8279, 0.9499], ["N", 0.5952, 0.9341, 0.7675], ["Si", 0.9773, 0.982, 0.6628], ["O", 0.3791, 0.4068, 0.7296], ["O", 0.4373, 0.7125, 0.7305], ["O", 0.3226, 0.3334, 0.9105], ["Si", 0.8157, 0.7877, 0.7109], ["Si", 0.2653, 0.3596, 0.7578], ["O", 0.8011, 0.4873, 0.6705], ["Si", 0.0556, 0.8625, 0.8302], ["O", 0.1091, 0.2929, 0.7408], ["Si", 0.4152, 0.9802, 0.701], ["O", 0.1101, 0.6235, 0.9132], ["N", 0.7502, 0.5308, 0.8617], ["Si", 0.656, 0.4133, 0.8865], ["O", 0.1342, 0.4824, 0.8191], ["Si", 0.9252, 0.6159, 0.6529], ["O", 0.9762, 0.6906, 0.8211], ["N", 0.2595, 0.248, 0.7845], ["Si", 0.6757, 0.17, 0.643], ["Si", 0.8868, 0.132, 0.8892], ["O", 0.0393, 0.723, 0.6762], ["Si", 0.3299, 0.2484, 0.8804], ["Si", 0.4263, 0.3564, 0.9389], ["Si", 0.5799, 0.9064, 0.8025], ["O", 0.5384, 0.0929, 0.7221], ["Si", 0.1837, 0.5843, 0.8473], ["N", 0.3157, 0.6748, 0.9609], ["O", 0.9451, 0.131, 0.9221], ["O", 0.9845, 0.9753, 0.628], ["O", 0.8064, 0.1549, 0.6276], ["O", 0.8556, 0.7001, 0.9642], ["O", 0.4963, 0.5069, 0.6276], ["O", 0.7724, 0.3648, 0.9041], ["O", 0.2852, 0.7505, 0.8432], ["O", 0.5014, 0.9849, 0.8194], ["O", 0.6872, 0.3169, 0.9652], ["Si", 0.042, 0.9633, 0.8874], ["O", 0.0773, 0.4067, 0.6646], ["O", 0.2373, 0.648, 0.6856], ["O", 0.7036, 0.1839, 0.677], ["O", 0.4637, 0.4846, 0.9631], ["O", 0.4856, 0.9673, 0.9662], ["O", 0.6856, 0.3159, 0.6275], ["O", 0.9627, 0.2036, 0.8219], ["O", 0.8591, 0.4027, 0.823], ["O", 0.7127, 0.0549, 0.8863], ["O", 0.8574, 0.6701, 0.6282], ["O", 0.314, 0.5157, 0.7734], ["Si", 0.3253, 0.3225, 0.8154], ["O", 0.9414, 0.3329, 0.7759], ["Si", 0.1239, 0.2859, 0.6611], ["O", 0.3316, 0.1507, 0.6265], ["Si", 0.4114, 0.4308, 0.6956], ["N", 0.5125, 0.0326, 0.6286], ["O", 0.1204, 0.9881, 0.6766], ["O", 0.2354, 0.9513, 0.829], ["O", 0.6185, 0.8196, 0.9639], ["O", 0.9605, 0.3012, 0.8807], ["Si", 0.6988, 0.4625, 0.6985], ["Si", 0.1785, 0.5725, 0.6546], ["Si", 0.6566, 0.2961, 0.9309], ["O", 0.3894, 0.0624, 0.674], ["O", 0.0012, 0.9872, 0.9667], ["O", 0.4762, 0.7326, 0.8116], ["O", 0.5935, 0.6699, 0.7686], ["N", 0.4655, 0.6065, 0.6799], ["N", 0.3226, 0.6332, 0.6311], ["Si", 0.0054, 0.2526, 0.9461], ["O", 0.562, 0.1268, 0.9215], ["O", 0.7376, 0.9509, 0.8178], ["Si", 0.4055, 0.7114, 0.6973], ["O", 0.435, 0.986, 0.8729], ["Si", 0.9458, 0.2157, 0.754], ["Si", 0.9966, 0.8467, 0.9512], ["Si", 0.3559, 0.0244, 0.6407], ["O", 0.4915, 0.8565, 0.9159], ["O", 0.736, 0.6142, 0.7124], ["O", 0.0193, 0.8438, 0.8643], ["O", 0.9165, 0.0731, 0.772]]}, "definitions": "The barrier for holes is the channel's valence edge less the insulator's, and that for electrons is the insulator's conduction edge less the channel's. By our own rule, the glass's valence edge passes over one filled level for every 20 anions, which in oxides usually puts it 0.2 to 0.7 eV under the highest, and with nitrogen can put it further. Its conduction edge passes over up to as many empty levels that are spread over fewer than ten atoms.", "run_times": ["r²SCAN and HSE06 on the channel's crystal (8 atoms): 8 s on 16 vCPUs (Intel Xeon).", "melt, quench and vibrations of the glass with PET-MAD, 6 runs (119 atoms): 1,652 to 2,579 s each on 4 vCPUs (AMD EPYC).", "r²SCAN relaxation of the glass in the DFT code, 6 runs (119 atoms): 101 to 241 s each on 16 vCPUs (AMD EPYC, Intel Xeon).", "levels of the glass in the DFT code, once with HSE06 and twice with dielectric-dependent PBE0, 6 runs (119 atoms): 208 to 285 s each on 16 vCPUs (AMD EPYC).", "melt and quench of the insulator on the channel with PET-MAD, 10 runs (290 atoms): 1,496 to 2,733 s each on 16 vCPUs (AMD EPYC).", "r²SCAN relaxation of the stack in the DFT code, 10 runs (386 atoms): 144 to 553 s each on 16 vCPUs (AMD EPYC, Intel Xeon)."]}